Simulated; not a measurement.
{"material": "amorphous SiO₂/largely crystalline HfO₂ with an oxide layer of 50% In and 50% Nb", "family": "dipole layers between amorphous silica and largely crystalline hafnia", "design": {"dopant": "Nb", "codopant": "In", "share": 50}, "added_cations_1e14_per_cm2": {"In": 3.63, "Nb": 3.63}, "method": "Learned potentials made this structure. NEP89 quenched the two films, and PET-MAD relaxed them, and then, with every mass set to 25 u, melted the middle of the stack at 5000 K, held it at 3200 K for 4.5 ps, cooled it to 1400 K in 9 ps and then to 100 K, and relaxed it. r²SCAN at 500 eV (PAW, Γ point, dipole correction) then relaxed it for up to 12 steps, towards 0.12 eV/Å. Atoms tagged 0 stayed where the potentials put them, and those tagged 2 moved as one body. The undoped stacks' and crystalline oxides' values were calculated beforehand in the DFT code, with the same PAW files. A threshold shift is the vacuum step of a blank, which is the same stack with a layer of HfO₂, less this stack's.", "check_against_measurements": "This method missed its check: for six elements, differences between mean shifts were 0.32 V off, where 0.25 was allowed and predicting no change gives 0.44. That supports a large change's direction, and not its size. The other quantities are unchecked. No measured shift was compared for In. No measured shift was compared for Nb.", "limits": "There is no silicon channel, gate metal or fixed charge, and the layer was put at the interface by hand. The potentials have no explicit long-range electrostatics. PET-MAD's energies favour large dipoles more than r²SCAN's do, so it probably exaggerates differences between layers. The slab's free faces can set its gap. The melt's height is fixed by an assumed volume for each oxide, which the added thickness mostly repeats.", "note": "This is one small glass. Its step scatters from glass to glass by 0.6 to 1.2 V, depending on the layer, so only the mean of many is a prediction. A state's shares are as the DFT code divides it among the atoms, and another division would give other shares.", "zero_of_the_shifts": "The blank only adds HfO₂ to HfO₂, which should shift nothing, yet its vacuum step lies 0.26 ± 0.05 V from that of the stack with no layer, for an unknown cause. So the zero of these shifts is unsure by about that much, and those from the blank were mostly more negative than the measured ones. This layer's mean shift is negative from the blank and positive from the stack with no layer, so the calculation doesn't show which way it moves a threshold.", "threshold_shift_of_all_cells_V": {"mean": -0.036, "standard_error": 0.068, "cells": 126, "mean_from_the_stack_with_no_layer": 0.229}, "r2SCAN": {"vacuum_step_hafnia_less_silica_eV": -1.75, "slab_gap_eV": 3.288, "highest_filled_state_shares": {"O": 0.94, "Si": 0.01, "Hf": 0.03, "Nb": 0.01, "In": 0.01}, "lowest_empty_state_shares": {"O": 0.5, "Si": 0.02, "Hf": 0.04, "Nb": 0.06, "In": 0.38}, "threshold_shift_V": 0.07, "largest_force_left_eV_per_angstrom": 0.091, "dopants": {"In": {"effective_coordination_number": 4.75, "oxygen_bond_angstrom": 2.13, "share_of_its_oxygens_on_Si": 0.5, "share_of_its_oxygens_on_Hf": 0.39}, "Nb": {"effective_coordination_number": 4.71, "oxygen_bond_angstrom": 1.913, "share_of_its_oxygens_on_Si": 0.45, "share_of_its_oxygens_on_Hf": 0.45}}, "Si_O_Si_bridges": 38, "oxygens_on_one_Si": 20, "O_O_bonds": 0}, "structure_from_the_learned_potentials": {"cell_angstrom": [10.5, 10.5, 30.0], "elements": "O O Si O O Si O Si Si O O O Si O O O O O O O O O O Si O O O O O Si Si O Si Si O O O O Si O O O O Si Si O Si Si Si O O Si Si O Si O O O Si O O O Si O Si O O Si O O O Si O O Hf O O O Hf O Hf O O O O O O Hf O O Hf O O O O O Hf O Hf O Hf O Hf O Hf Hf O Hf Hf Hf O Hf O O Hf O O Hf O Hf O Hf O O O O O O O O Hf Hf O Hf O O O O Hf O Hf O O O O Nb O O Nb O O O Nb O O In Nb O O O In O O O In O O In", "tags": "101110010000011110111100011001100101111000100010100000101101001000011010121221211211122112111121122211222212222121212122112212211112111222211212111111111111111111111111", "positions_angstrom": [[6.714, 6.822, 11.121], [4.267, 9.809, 9.031], [8.033, 2.575, 15.43], [8.708, 8.356, 17.22], [8.551, 0.048, 13.646], [1.011, 0.326, 6.983], [6.202, 9.382, 7.11], [7.436, 0.062, 12.486], [4.406, 6.244, 7.452], [1.91, 1.123, 5.882], [3.037, 5.492, 7.843], [6.726, 3.792, 5.422], [10.164, 8.204, 6.871], [1.142, 6.342, 10.083], [5.977, 10.478, 13.229], [3.525, 7.047, 11.001], [8.757, 3.566, 11.643], [7.624, 4.59, 7.841], [2.191, 9.268, 10.658], [5.362, 4.974, 12.495], [0.049, 5.638, 15.765], [9.08, 2.701, 14.156], [8.337, 10.475, 8.101], [10.288, 6.881, 9.412], [7.386, 8.302, 9.149], [2.097, 3.854, 9.658], [7.716, 9.272, 11.54], [5.408, 3.419, 7.704], [9.9, 5.67, 8.406], [2.872, 8.354, 11.807], [6.319, 6.234, 12.573], [10.489, 1.35, 7.689], [3.357, 1.663, 6.409], [2.152, 6.203, 11.296], [8.288, 2.269, 6.769], [10.25, 4.921, 13.368], [2.247, 4.829, 12.125], [1.69, 7.319, 12.489], [7.775, 7.927, 10.65], [9.252, 4.658, 5.919], [2.946, 2.609, 7.69], [0.332, 9.541, 6.258], [2.63, 1.24, 10.297], [2.288, 4.052, 8.018], [7.985, 3.82, 6.45], [8.599, 2.178, 9.405], [7.783, 2.697, 10.688], [4.647, 9.438, 7.489], [2.779, 10.296, 9.557], [0.233, 6.815, 6.236], [1.908, 10.267, 8.208], [6.268, 4.406, 8.694], [8.918, 1.454, 8.007], [4.84, 5.424, 6.086], [3.466, 6.776, 16.469], [10.433, 8.205, 8.485], [2.351, 7.109, 15.302], [6.582, 3.662, 10.11], [7.622, 9.087, 7.764], [9.251, 7.23, 10.603], [4.16, 0.255, 6.636], [5.475, 5.844, 8.661], [9.788, 3.422, 12.883], [4.175, 7.852, 7.242], [10.364, 5.351, 6.874], [8.543, 8.26, 6.711], [1.026, 4.237, 7.017], [2.897, 3.837, 16.439], [3.68, 9.195, 12.837], [4.233, 2.712, 5.492], [7.3, 1.422, 11.571], [5.255, 3.833, 6.108], [5.622, 7.465, 13.371], [6.652, 0.767, 24.517], [1.581, 2.808, 20.373], [6.656, 4.266, 24.527], [1.401, 0.765, 24.518], [8.753, 3.45, 16.626], [2.697, 9.507, 24.149], [8.181, 8.408, 20.279], [6.625, 6.112, 20.437], [9.422, 2.514, 22.758], [1.679, 0.82, 19.749], [6.29, 3.108, 18.497], [0.089, 10.189, 16.274], [9.094, 7.766, 24.57], [6.7, 6.013, 22.566], [1.353, 5.989, 20.42], [7.948, 1.099, 16.208], [6.697, 9.516, 22.56], [8.716, 9.71, 15.462], [0.191, 7.713, 20.897], [8.763, 0.456, 18.771], [0.474, 9.177, 18.801], [6.702, 2.523, 22.564], [3.085, 7.915, 17.581], [10.33, 4.356, 17.359], [1.449, 6.011, 22.566], [2.699, 2.51, 24.151], [6.653, 7.768, 24.519], [9.381, 7.6, 18.916], [5.548, 4.434, 20.873], [7.949, 9.513, 24.144], [4.169, 9.509, 22.758], [0.035, 0.764, 23.044], [7.95, 2.512, 24.148], [6.03, 8.646, 18.359], [7.95, 6.013, 24.151], [2.698, 6.008, 24.153], [0.034, 7.763, 23.045], [3.842, 7.76, 24.576], [4.637, 4.055, 19.083], [3.847, 4.259, 24.578], [10.142, 0.527, 21.005], [5.283, 7.761, 23.048], [6.627, 0.717, 20.178], [4.172, 6.011, 22.765], [6.911, 1.289, 18.283], [1.401, 7.76, 24.521], [0.038, 4.264, 23.048], [0.276, 5.975, 18.664], [1.613, 9.297, 20.451], [9.094, 0.761, 24.569], [9.421, 9.515, 22.752], [2.666, 7.543, 20.348], [3.842, 0.755, 24.571], [1.452, 2.52, 22.564], [6.544, 2.988, 14.976], [0.308, 4.277, 20.983], [3.687, 2.278, 19.901], [8.242, 10.256, 20.775], [5.288, 4.263, 23.052], [3.573, 9.826, 19.64], [0.196, 0.644, 18.226], [7.832, 5.988, 16.007], [4.174, 2.513, 22.764], [1.448, 9.512, 22.562], [9.097, 4.262, 24.571], [5.283, 0.761, 23.046], [8.117, 6.037, 19.155], [4.456, 8.018, 19.233], [1.405, 4.263, 24.526], [2.199, 0.568, 17.306], [9.422, 6.014, 22.762], [4.945, 6.918, 15.91], [9.005, 6.216, 14.654], [3.284, 4.092, 14.866], [0.344, 2.728, 18.704], [5.148, 9.078, 14.219], [5.204, 6.032, 18.89], [3.737, 2.879, 17.414], [3.189, 5.3, 17.157], [3.572, 0.937, 18.529], [0.639, 2.65, 12.313], [5.466, 7.673, 20.965], [5.014, 3.488, 13.762], [2.274, 2.819, 11.304], [3.833, 9.64, 15.386], [6.768, 9.034, 15.37], [1.336, 3.498, 16.409], [1.642, 5.502, 14.151], [9.408, 7.986, 14.513], [5.155, 0.58, 17.691], [3.686, 2.586, 12.406], [1.974, 9.242, 16.167], [2.644, 4.508, 19.871], [7.736, 5.863, 13.286], [6.712, 7.483, 16.874]]}, "structure_after_r2SCAN": {"cell_angstrom": [10.5, 10.5, 30.0], "elements": "O O Si O O Si O Si Si O O O Si O O O O O O O O O O Si O O O O O Si Si O Si Si O O O O Si O O O O Si Si O Si Si Si O O Si Si O Si O O O Si O O O Si O Si O O Si O O O Si O O Hf O O O Hf O Hf O O O O O O Hf O O Hf O O O O O Hf O Hf O Hf O Hf O Hf Hf O Hf Hf Hf O Hf O O Hf O O Hf O Hf O Hf O O O O O O O O Hf Hf O Hf O O O O Hf O Hf O O O O Nb O O Nb O O O Nb O O In Nb O O O In O O O In O O In", "tags": "101110010000011110111100011001100101111000100010100000101101001000011010121221211211122112111121122211222212222121212122112212211112111222211212111111111111111111111111", "positions_angstrom": [[6.758, 6.875, 11.12], [4.267, 9.809, 9.031], [8.102, 2.802, 15.376], [8.84, 8.631, 17.127], [8.596, 0.239, 13.551], [1.011, 0.326, 6.983], [6.202, 9.382, 7.11], [7.455, 0.146, 12.424], [4.406, 6.244, 7.452], [1.91, 1.123, 5.882], [3.037, 5.492, 7.843], [6.726, 3.792, 5.422], [10.164, 8.204, 6.871], [1.155, 6.35, 10.046], [6.012, 10.52, 13.171], [3.561, 7.034, 10.887], [8.832, 3.626, 11.581], [7.624, 4.59, 7.841], [2.246, 9.291, 10.689], [5.315, 5.158, 12.546], [0.048, 5.92, 15.664], [9.154, 2.867, 14.12], [8.337, 10.475, 8.101], [10.288, 6.881, 9.412], [7.386, 8.302, 9.149], [2.094, 3.862, 9.649], [7.785, 9.36, 11.487], [5.408, 3.419, 7.704], [9.9, 5.67, 8.406], [2.956, 8.313, 11.762], [6.409, 6.306, 12.589], [10.489, 1.35, 7.689], [3.357, 1.663, 6.409], [2.211, 6.174, 11.21], [8.288, 2.269, 6.769], [10.338, 5.051, 13.299], [2.32, 4.822, 12.058], [1.767, 7.283, 12.434], [7.811, 7.981, 10.648], [9.252, 4.658, 5.919], [2.946, 2.609, 7.69], [0.332, 9.541, 6.258], [2.642, 1.26, 10.284], [2.288, 4.052, 8.018], [7.985, 3.82, 6.45], [8.599, 2.178, 9.405], [7.816, 2.758, 10.676], [4.647, 9.438, 7.489], [2.787, 10.312, 9.556], [0.233, 6.815, 6.236], [1.908, 10.267, 8.208], [6.268, 4.406, 8.694], [8.918, 1.454, 8.007], [4.84, 5.424, 6.086], [3.529, 7.134, 16.381], [10.433, 8.205, 8.485], [2.368, 7.359, 15.257], [6.597, 3.709, 10.12], [7.622, 9.087, 7.764], [9.279, 7.263, 10.611], [4.16, 0.255, 6.636], [5.475, 5.844, 8.661], [9.855, 3.556, 12.834], [4.175, 7.852, 7.242], [10.364, 5.351, 6.874], [8.543, 8.26, 6.711], [1.026, 4.237, 7.017], [3.002, 4.182, 16.363], [3.808, 9.016, 12.849], [4.233, 2.712, 5.492], [7.277, 1.515, 11.549], [5.255, 3.833, 6.108], [5.98, 7.611, 13.441], [6.769, 1.146, 24.404], [1.657, 3.187, 20.246], [6.772, 4.646, 24.414], [1.517, 1.144, 24.405], [8.815, 3.73, 16.542], [2.813, 9.887, 24.036], [8.28, 8.738, 20.2], [6.746, 6.504, 20.319], [9.539, 2.894, 22.645], [1.759, 1.205, 19.595], [6.365, 3.42, 18.406], [0.149, 10.514, 16.164], [9.21, 8.146, 24.457], [6.817, 6.393, 22.453], [1.474, 6.37, 20.311], [8.061, 1.347, 16.176], [6.814, 9.896, 22.447], [8.777, 9.942, 15.364], [0.293, 8.092, 20.782], [8.84, 0.758, 18.712], [0.578, 9.549, 18.682], [6.818, 2.903, 22.451], [3.139, 8.239, 17.519], [10.344, 4.716, 17.308], [1.565, 6.39, 22.453], [2.816, 2.89, 24.039], [6.769, 8.147, 24.406], [9.514, 7.957, 18.837], [5.649, 4.83, 20.752], [8.065, 9.893, 24.031], [4.285, 9.889, 22.645], [0.151, 1.144, 22.931], [8.066, 2.892, 24.035], [6.142, 9.029, 18.287], [8.066, 6.393, 24.038], [2.814, 6.388, 24.04], [0.151, 8.143, 22.932], [3.959, 8.14, 24.463], [4.75, 4.433, 18.97], [3.964, 4.639, 24.465], [10.273, 0.863, 20.902], [5.4, 8.141, 22.935], [6.713, 1.057, 20.114], [4.288, 6.391, 22.652], [6.981, 1.591, 18.207], [1.517, 8.14, 24.408], [0.154, 4.644, 22.935], [0.378, 6.345, 18.562], [1.702, 9.707, 20.34], [9.21, 1.141, 24.456], [9.537, 9.894, 22.64], [2.766, 7.932, 20.258], [3.958, 1.135, 24.458], [1.568, 2.9, 22.452], [6.6, 3.168, 14.926], [0.412, 4.666, 20.872], [3.747, 2.659, 19.8], [8.342, 10.593, 20.687], [5.405, 4.643, 22.939], [3.653, 10.208, 19.542], [0.247, 0.999, 18.08], [7.805, 6.247, 15.917], [4.29, 2.893, 22.652], [1.564, 9.891, 22.449], [9.213, 4.641, 24.459], [5.399, 1.141, 22.933], [8.22, 6.389, 18.999], [4.546, 8.422, 19.148], [1.521, 4.643, 24.413], [2.266, 0.933, 17.182], [9.538, 6.393, 22.649], [4.988, 7.437, 15.802], [8.994, 6.399, 14.562], [3.346, 4.335, 14.779], [0.374, 3.087, 18.605], [5.228, 9.165, 14.259], [5.35, 6.418, 18.762], [3.823, 3.205, 17.332], [3.436, 5.626, 17.044], [3.634, 1.33, 18.406], [0.679, 2.702, 12.3], [5.563, 8.044, 20.858], [5.044, 3.559, 13.693], [2.305, 2.843, 11.299], [3.856, 9.955, 15.241], [6.841, 9.35, 15.411], [1.427, 3.943, 16.41], [1.688, 5.716, 14.085], [9.319, 8.177, 14.354], [5.217, 0.913, 17.598], [3.736, 2.606, 12.387], [2.041, 9.584, 16.074], [2.73, 4.891, 19.722], [7.819, 5.756, 13.205], [6.823, 7.754, 16.886]]}, "run_times": ["melt and quench of 2 cells with the learned potential PET-MAD, 64 runs (168 atoms): 4,223 to 6,777 s each on 4 vCPUs (AMD EPYC).", "r²SCAN relaxation, 127 runs (168 atoms): 143 to 1,041 s each on 16 vCPUs (AMD EPYC, Intel Xeon).", "HSE06 single point, 4 runs (168 atoms): 606 to 761 s each on 16 vCPUs (AMD EPYC, Intel Xeon)."]}